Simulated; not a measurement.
{"formula": "Sr3TeS2", "space_group": "P-3m1", "property": "dielectric response", "method": {"name": "r²SCAN perturbation theory for the field, and r²SCAN+rVV10 finite displacements for the vibrations, at 0 K", "program": "dft", "known_error": "In our tests against measurements, in r²SCAN, electronic permittivities of main-group and closed-shell compounds were typically 4% too high (65 crystals), and static ones under 20 were 4% off (85, mostly measured at room temperature)."}, "notes": ["The indices and the reflectance, at normal incidence, hold well below the gap and above the vibrations, and the polarisability is by Clausius and Mossotti's relation. A single permittivity is a mean over directions, and the single index and the reflectance follow from the mean electronic permittivity. The principal indices are listed lowest first, and the birefringence is their spread.", "Tensors have x along a and y in the plane of a and b, and a Born tensor is that of the atom at its site's listed position, with a row for each direction of the field. An element's sites are numbered in the structure's order.", "The listed frequencies are harmonic, at Γ and transverse, with each degenerate set given once. Stability away from Γ wasn't calculated.", "The values leave out spin–orbit coupling.", "The remaining notes are on the crystal's structure and ground state.", "The gap in r²SCAN+rVV10 is typically 20 to 30% too narrow, by our tests.", "With spin–orbit coupling a gap in r²SCAN+rVV10 is usually too narrow, so it needn't be nearer the real one than the gap without."], "values": {"static_permittivity": 10.6, "electronic_permittivity": 4.77, "ionic_permittivity": 5.81, "refractive_index": 2.18, "principal_refractive_indices": [2.168, 2.191, 2.191], "birefringence": 0.023, "reflectance_below_the_gap": 0.138, "electronic_polarisability_Å3_per_formula_unit": 24.1, "static_permittivity_tensor": [[10.6, 0, 0], [0, 10.6, 0], [0, 0, 10.5]], "electronic_permittivity_tensor": [[4.8, 0, 0], [0, 4.8, 0], [0, 0, 4.7]], "born_charges_e": [{"site": "Sr1", "mean": 2.45, "tensor": [[2.41, 0, 0], [0, 2.41, 0], [0, 0, 2.54]]}, {"site": "Sr2", "mean": 2.33, "tensor": [[2.33, 0, 0], [0, 2.33, 0], [0, 0, 2.32]]}, {"site": "Te", "mean": -2.17, "tensor": [[-2.18, 0, 0], [0, -2.18, 0], [0, 0, -2.15]]}, {"site": "S", "mean": -2.47, "tensor": [[-2.44, 0, 0], [0, -2.44, 0], [0, 0, -2.52]]}], "infrared_active_frequencies_cm-1": [79, 113, 121, 161, 178, 209], "permittivity_that_each_adds": [0.12, 0.21, 0.63, 1.2, 3.11, 0.53], "other_optical_frequencies_cm-1": [89, 137, 183, 250], "highest_polar_longitudinal_frequency_cm-1": 267}, "structure": {"cell": {"a": 4.396, "c": 10.84}, "sites": [["Sr", "1a", 0, 0, 0], ["Sr", "2d", "1/3", "2/3", 0.3116], ["Te", "1b", 0, 0, 0.5], ["S", "2d", "1/3", "2/3", 0.8441]], "relaxed_in": "r²SCAN+rVV10", "starting_structure": "a calculated one from the Open Quantum Materials Database"}, "ground_state": {"method": "r²SCAN+rVV10", "program": "dft", "energy_above_hull_meV_per_atom": 37, "magnetic_order": "none"}, "notes_on_the_results": {"notes": ["Of the 5.81 that the ions add to the mean permittivity, 3.11 comes from the vibration at 178 cm⁻¹ (kinetic energy 78% S and 22% Sr), 1.20 from that at 161 cm⁻¹ (63% Sr, 24% S and 13% Te) and 0.63 from that at 121 cm⁻¹ (58% Sr and 41% Te). The lowest vibration that adds 0.1 or more is at 79 cm⁻¹ (62% Sr and 31% Te), and adds 0.12. The polar vibrations' mean frequency, weighted by what each adds and taken over inverse squares, is 157 cm⁻¹.", "The lowest optical vibration's kinetic energy is 62% Sr and 31% Te, and the highest one's 83% S and 17% Sr.", "The structure's symmetry forbids piezoelectricity."]}, "run_times": {"this_property": ["r²SCAN+rVV10 finite-difference Γ-point phonons with their ground state (6 atoms, 72 k-points): 34 s on 16 vCPUs (Intel Xeon).", "r²SCAN DFPT permittivity and Born charges with their ground state (6 atoms, 72 k-points, further k-points of its own for the field's response): 49 s on 4 vCPUs (Intel Xeon).", "Together these used 12 vCPU-minutes."]}}